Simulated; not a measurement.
{"formula": "Tl3Mg2ZnF9", "space_group": "P-3m1", "property": "Bader charges", "method": {"name": "r²SCAN, with Bader's analysis of the density", "program": "our DFT code", "known_error": "In our tests on over 100 crystals, our DFT code's and VASP's mean charges of an element differed by 0.01 e in the median, and by about 0.3 e at most, in perchlorates, where our DFT code's match a calculation with all the electrons."}, "notes": ["A Bader charge is not an oxidation state: in a salt it's usually smaller, and in an alloy it also counts how the atoms share the space.", "Our own script averages the atoms' charges, and gives any maximum of the density on a bond between two like atoms of a non-metal or metalloid to those atoms.", "The values leave out spin–orbit coupling.", "The remaining notes are on the crystal's structure and ground state.", "Without spin–orbit coupling, the gap in r²SCAN of a halide of Tl or Pb is typically about 10% too narrow.", "With spin–orbit coupling a gap in r²SCAN is usually too narrow, so it needn't be nearer the real one than the gap without."], "structure": {"cell": {"a": 5.788, "c": 7.091}, "sites": [["Tl", "1a", 0, 0, 0], ["Tl", "2d", "1/3", "2/3", 0.3365], ["Mg", "2d", "1/3", "2/3", 0.8371], ["Zn", "1b", 0, 0, 0.5], ["F", "3e", 0.5, 0, 0], ["F", "6i", 0.1684, 0.8316, 0.6692]], "relaxed_in": "r²SCAN", "starting_structure": "a calculated one from the Alexandria database"}, "values": {"mean_charges_e": {"Tl": 0.88, "Mg": 1.8, "Zn": 1.52, "F": -0.86}, "mean_basin_volumes_Å3": {"Tl": 23.5, "Mg": 4.7, "Zn": 8.6, "F": 13.0}}, "ground_state": {"method": "r²SCAN", "program": "our DFT code", "energy_above_hull_meV_per_atom": 1, "magnetic_order": "none"}, "run_times": {"this_property": ["Our DFT code, r²SCAN single point with Bader charges (15 atoms, 243 k-points): 24 s on 4 vCPUs (Intel Xeon)."]}}